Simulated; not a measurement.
{"formula": "Sr2CaCu6(BO3)6", "space_group": "C2", "property": "Bader charges", "method": {"name": "r²SCAN+U (U = 3 eV on Cu), with Bader's analysis of the density", "program": "our DFT code", "known_error": "In our tests on over 100 crystals, our DFT code's and VASP's mean charges of an element differed by 0.01 e in the median, and by about 0.3 e at most, in perchlorates, where our DFT code's match a calculation with all the electrons."}, "notes": ["A Bader charge is not an oxidation state: in a salt it's usually smaller, and in an alloy it also counts how the atoms share the space.", "Our own script averages the atoms' charges, and gives any maximum of the density on a bond between two like atoms of a non-metal or metalloid to those atoms.", "The remaining notes are on the crystal's structure and ground state.", "In our tests on ten oxides and oxychlorides of divalent Cu, the gap in r²SCAN with a U missed measured ones by 0.4 eV on average, and was from 1.0 too narrow to 0.4 too wide.", "r²SCAN+U can choose the wrong magnetic order, or give one to a crystal that really has none."], "values": {"mean_charges_e": {"Sr": 1.69, "Ca": 1.68, "Cu": 1.19, "B": 2.41, "O": -1.48}, "mean_basin_volumes_Å3": {"Sr": 16.7, "Ca": 12.5, "Cu": 12.1, "B": 1.6, "O": 14.9}}, "structure": {"cell": {"a": 11.128, "b": 8.953, "c": 15.888, "beta": 91.87}, "sites": [["Sr", "2a", 0, 0.0007, 0], ["Sr", "2b", 0, 0.5002, 0.5], ["Sr", "4c", 0.1694, -0.0001, 0.8304], ["Ca", "4c", 0.1659, 0.5006, 0.3352], ["Cu", "4c", 0.0088, 0.1135, 0.6069], ["Cu", "4c", 0.0236, 0.3866, 0.8597], ["Cu", "4c", 0.147, 0.8862, 0.4696], ["Cu", "4c", 0.1605, 0.6137, 0.7231], ["Cu", "4c", 0.1751, 0.6151, 0.9402], ["Cu", "4c", 0.1836, 0.8852, 0.202], ["B", "4c", 0.0467, 0.7047, 0.1591], ["B", "4c", 0.0553, 0.7934, 0.6472], ["B", "4c", 0.1136, 0.2932, 0.6828], ["B", "4c", 0.1145, 0.2071, 0.184], ["B", "4c", 0.2161, 0.2064, 0.4868], ["B", "4c", 0.2234, 0.2954, 0.9806], ["O", "4c", 0.0008, 0.8989, 0.4018], ["O", "4c", 0.0099, 0.1743, 0.1388], ["O", "4c", 0.0174, 0.3268, 0.6293], ["O", "4c", 0.0231, 0.6442, 0.6452], ["O", "4c", 0.0385, 0.6007, 0.8622], ["O", "4c", 0.0327, 0.8541, 0.1397], ["O", "4c", 0.1288, 0.3564, 0.204], ["O", "4c", 0.1316, 0.1008, 0.4669], ["O", "4c", 0.1461, 0.1442, 0.6848], ["O", "4c", 0.152, 0.8268, 0.7003], ["O", "4c", 0.1512, 0.6707, 0.2039], ["O", "4c", 0.1688, 0.4005, 0.9303], ["O", "4c", 0.1687, 0.3987, 0.7325], ["O", "4c", 0.1795, 0.6728, 0.468], ["O", "4c", 0.1856, 0.8287, 0.9615], ["O", "4c", 0.1986, 0.1007, 0.2035], ["O", "4c", 0.1956, 0.1456, 0.9755], ["O", "4c", 0.2019, 0.3557, 0.4665]], "relaxed_in": "r²SCAN+U (U = 3 eV on Cu)", "starting_structure": "a calculated one from the Materials Project"}, "ground_state": {"method": "r²SCAN+U", "program": "our DFT code", "energy_above_hull_meV_per_atom": 32, "magnetic_order": "ferrimagnetic"}, "notes_on_the_results": {"notes": ["The remaining notes are on the crystal's structure and ground state.", "Its opposed Cu moments are equal, as in an antiferromagnet, and it counts as ferrimagnetic only because no symmetry relates their sites."]}, "run_times": {"this_property": ["Our DFT code, r²SCAN+U single point with Bader charges (66 atoms, 64 k-points, spin-polarised): 6.9 min on 16 vCPUs (Intel Xeon)."]}}